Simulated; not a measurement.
{"formula": "PbVO2(PO4)", "space_group": "P2_1/c", "property": "band gap", "method": {"name": "HSE06, without phonons or spin–orbit coupling, but for the values that name the coupling", "program": "dft", "known_error": "In our tests on 25 oxides of early transition metals to which it gave 2 to 4 eV, HSE06 missed the measured gap, mostly an edge of absorption, by 0.4 eV on average, and was usually too wide."}, "notes": ["HSE06's band edges were sought on its k-mesh, at points where the ground state's bands lie at or near their edges, and where its own levels pointed to a narrower gap. So a place that symmetry doesn't fix is usually taken from those bands, and is only rough.", "The change that spin–orbit coupling makes to the gap is from HSE06 made self-consistent with it.", "Coordinates of k are in the reciprocal axes of the conventional cell."], "structure": {"cell": {"a": 5.578, "b": 9.857, "c": 8.477, "beta": 90.94}, "sites": [["Pb", "4e", 0.1277, 0.1862, 0.4272], ["V", "4e", 0.341, 0.5886, 0.4112], ["P", "4e", 0.341, 0.6091, 0.7867], ["O", "4e", 0.0855, 0.6335, 0.3308], ["O", "4e", 0.1247, 0.5748, 0.8874], ["O", "4e", 0.2599, 0.6607, 0.6201], ["O", "4e", 0.3138, 0.0721, 0.9726], ["O", "4e", 0.4823, 0.0267, 0.2722], ["O", "4e", 0.5004, 0.7197, 0.8623]], "relaxed_in": "r²SCAN", "starting_structure": "a measured one from the Crystallography Open Database"}, "values": {"band_gap_eV": 3.65, "gap_type": "indirect, but nearly direct", "valence_top_at": "near k = (0.17, 0, 0.34)", "conduction_bottom_at": "near k = (0.26, 0, −0.2)", "least_direct_gap_eV": 3.67, "least_direct_gap_at": "near k = (0.17, 0, 0.34)", "band_gap_with_spin_orbit_eV": 3.62, "least_direct_gap_with_spin_orbit_eV": 3.64}, "ground_state": {"method": "r²SCAN", "program": "dft", "energy_above_hull_meV_per_atom": 0, "band_gap_eV": 2.59, "band_gap_with_spin_orbit_eV": 2.57, "magnetic_order": "none"}, "run_times": {"this_property": ["HSE06 single point with band energies, 2 runs (36 atoms): 23 s (12 k-points, bands at 2 k-points) and 45 s (24 k-points, bands at 7 k-points) on 16 vCPUs (AMD EPYC).", "HSE06+SOC single point with band energies (36 atoms, 12 k-points, bands at 2 k-points): 1.8 min on 32 vCPUs (AMD EPYC).", "Together these used 77 vCPU-minutes."]}}